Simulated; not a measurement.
{"formula": "Zn2SnO4", "space_group": "Cmmm", "property": "vacancy", "of": {"defect": "Sn vacancy", "charge": 0}, "method": {"name": "r²SCAN supercell, relaxed in a fixed cell", "program": "dft", "known_error": "In 25 pure metals the vacancy's energy was 0.3 eV from the measured one on average and up to 1.1 eV off, and five vacancies other than O's in compounds with a gap were 0.2 to 1.1 eV too low; no alloy or metallic compound was checked, and of magnetic compounds only two oxides, whose O vacancies were 0.3 and 0.9 eV too high."}, "notes": ["Only the neutral defect was calculated, though in a crystal with a gap a charged one may cost less.", "The values leave out spin–orbit coupling.", "The remaining notes are on the crystal's structure and ground state.", "The gap of an oxide of Zn, Cd, In or tetravalent Sn in r²SCAN is often half the real one."], "caution": "Some of these results are doubtful; see the notes after them.", "values": {"formation_energy_with_its_atom_put_in_its_element_eV": null, "element_as": null, "change_of_net_moment_muB": null}, "structure": {"cell": {"a": 5.701, "b": 8.912, "c": 3.222}, "sites": [["Zn", "4i", 0, 0.163, 0], ["Sn", "2c", 0.5, 0, 0.5], ["O", "4g", 0.2533, 0, 0], ["O", "4j", 0, 0.2759, 0.5]], "relaxed_in": "r²SCAN", "starting_structure": "a guess, made by putting other elements into another crystal's structure, and relaxing or resizing it with learned potentials"}, "ground_state": {"method": "r²SCAN", "program": "dft", "energy_above_hull_meV_per_atom": 51, "magnetic_order": "none"}, "notes_on_the_results": {"notes": ["Those differ slightly, which adds to the error of any difference between the runs, and can by itself fail a check.", "Its energy isn't settled. Of the 35 atoms over 5.0 Å away, it moves 1 by more than the 0.5 Å that is allowed. The largest such move is Zn's 1.58 Å, so the supercell may be too small for it, or the crystal unstable. The crystal itself has a lower form, into which the defect lets it relax. With the atom put back, the supercell of 84 atoms relaxes to 15 meV per atom under the crystal, or 1.29 eV in all. There Zn has moved furthest, by 1.62 Å, and to within 0.1 Å the space group is Pmna. In a supercell of 84 atoms that repeats every 10.6 Å, the calculation gave 10.72 eV for the vacancy, against grey Sn (space group Fd-3m). The vacancy is set against the supercell relaxed without it, which lies 1.29 eV under the undistorted crystal. The cell's net moment changed by 2.00 μB. A lone vacancy's energy in this crystal may be very different, so nothing here counts as a value. A learned potential (PET-OMat) gave DFT its first guess. Seven further starting structures for DFT had a new bond or two between the vacancy's anions, or one anion moved into the empty site. Those gave no clearly lower form.", "The remaining notes are on the crystal's structure and ground state.", "Another structure of this formula, one from the Materials Project in space group Imma, lies 32 meV per atom below the crystal."]}, "run_times": {"this_property": ["The learned potential PET-OMat, relaxations of a supercell with a vacancy (83 atoms, 1 defect position): 2.1 min on 16 vCPUs (AMD EPYC).", "r²SCAN relaxation in a fixed cell, 15 runs (9 k-points): from 32 s (83 atoms, 6 steps) to 3.2 min (83 atoms, spin-polarised, 14 steps) on 16 vCPUs, summing to 21 min.", "r²SCAN single point, 21 runs: from 24 s (83 atoms, 9 k-points, spin-polarised) to 90 s (83 atoms, 16 k-points, spin-polarised) on 16 vCPUs, summing to 16 min.", "r²SCAN single point, 2 runs (7 atoms): 6 s (108 k-points) and 7 s (192 k-points) on 4 vCPUs (AMD EPYC).", "r²SCAN single point (83 atoms, 9 k-points, spin-polarised): 2.1 min on 16 vCPUs (AMD EPYC).", "Together these used 11 vCPU-hours.", "Its runs, timed or not, include those on the perfect crystal, but not any shared ones behind its element's energy."]}}